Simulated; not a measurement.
{"formula": "InAlP2", "space_group": "I-42d", "property": "relaxed structure and ground state", "method": {"name": "LAK", "program": "VASP 6.6.1", "in_general": "The crystal is relaxed with density functional theory in VASP, a plane-wave PAW code, using LAK, a meta-GGA functional, with spin. DFT starts from a learned potential's guess (PET-MAD or PET-OMat) where that lies near the starting structure, and from the starting structure too where the guess goes far. A few collinear magnetic orders are tried wherever a moment survives, and the relaxation keeps the starting symmetry unless such an order lowers it. All this is at 0 K, for perfectly ordered crystals, without zero-point energy, spin–orbit coupling, a Hubbard U or long-range dispersion forces. VASP gives the energies, forces and stresses, and our own optimiser moves the atoms and the cell, with the stress corrected for the finite cutoff.", "caveats": ["The real crystal is zinc blende with In and Al at random. This is an ordered model of it, of the chalcopyrite type."]}, "values": {"volume_Å3_per_atom": 23.48, "density_g_per_cm3": 3.6, "formation_energy_eV_per_atom": -0.623, "band_gap_eV": 2.42, "least_direct_gap_eV": 2.42, "magnetic_order": "none"}, "structure": {"cell": {"a": 5.74, "c": 11.401}, "sites": [["In", "4a", 0, 0, 0], ["Al", "4b", 0, 0, 0.5], ["P", "8d", 0.2798, 0.25, 0.125]], "relaxed_in": "LAK", "starting_structure": "a calculated one from the Alexandria database", "before_relaxation": {"space_group": "I-42d", "cell": {"a": 5.725, "c": 11.394}, "sites": [["In", "4a", 0, 0, 0], ["Al", "4b", 0, 0, 0.5], ["P", "8d", 0.2781, 0.25, 0.125]]}}, "notes_on_the_results": {"notes": ["Relaxed InAlP₂: space group I-42d, 8 atoms in the primitive cell, 23.48 Å³ per atom, 3.60 g/cm³", "Neighbours: In has 4 P at 2.58 Å [InP₄ tetrahedron]. Al has 4 P at 2.38 Å [AlP₄ tetrahedron]. P has 2 Al at 2.38 Å and 2 In at 2.58 Å.", "Formation energy: −0.623 eV per atom, from tetragonal In (space group I4/mmm), fcc Al (space group Fm-3m) and black P (space group Cmce; measured enthalpies usually start from red P or else from white P, which lies higher).", "Magnetism: no moments survive from a start with parallel spins.", "Band gap (LAK): 2.42 eV, direct, at Γ."]}, "run_times": {"this_calculation": ["The learned potential PET-MAD, first guess at the structure, which DFT may not use (8 atoms): 18 s on 4 vCPUs (Intel Xeon).", "VASP, LAK single point, 2 runs (8 atoms): 1.7 min (32 k-points, spin-polarised, light settings) and 1.8 min (147 k-points) on 4 vCPUs (Intel Xeon).", "The learned potential PET-OMat, finite-difference Hessian to precondition DFT's relaxation (8 atoms): 7 s on 4 vCPUs (AMD EPYC).", "VASP, LAK relaxation (8 atoms, 32 k-points, 3 steps): 2.7 min on 4 vCPUs (Intel Xeon).", "VASP, LAK single point with band energies (8 atoms, 75 k-points, bands at 69 k-points): 6.1 min on 4 vCPUs (Intel Xeon).", "Together these used 51 vCPU-minutes."]}}